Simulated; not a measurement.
{"material": "amorphous Zr₀.₈Si₀.₂O₁.₇₁N₀.₁₉ on GaN", "family": "amorphous insulators on GaN and silicon carbide", "design": {"channel": "GaN", "host": "Zr", "guest": "Si", "share": 0.2, "nitrogen": 0.1}, "what": "one periodic stack of amorphous Zr₀.₈Si₀.₂O₁.₇₁N₀.₁₉ and GaN(0001), with two interfaces", "formula": "Ga120Zr30H18N128O73Si8", "method": "Quenched from the melt with the learned potential PET-MAD, and partly relaxed in r²SCAN with the channel's inner planes held. The barriers use this stack's line-up, HSE06 edges for the channel, and dielectric-dependent PBE0 edges for the vibrating glass. The channel is two mirrored halves, whose backs are capped with hydrogen and face each other across a gap.", "check_against_measurements": {"summary": "Barriers for holes were compared with 18 photoemission values from three groups, mostly of simple oxides on GaN. A change of insulator within one group's values was 0.63 eV off, against 1.03 eV for predicting no change, but among the metal oxides alone it was hardly better than predicting no change. Barriers for electrons failed the same check (1.6 eV off, no better than no change), and oxynitrides, the interface's own dipole and the other properties are unchecked.", "properties": {"barrier for holes": {"bar": "missed, with an error in a change of 0.63 eV, where 0.5 was allowed and predicting no change gives 1.03", "least_change_taken_as_resolved": "0.65 eV"}}, "failed": {"barrier for electrons": "an error in a change of 1.63 eV, against a bar of 0.50 and 1.60 for predicting no change"}}, "caveats": ["The hybrid's gaps of these glasses can miss those of real films by about 2 eV either way. Silica's is 9.9 eV against a measured 8.9 (Afanas'ev and Stesmans, 2000), and MgO's barriers on GaN are 2.3 eV for holes and 0.1 for electrons, against a measured 1.2 and 2.8 (Supardan and colleagues, 2019)."], "caution": "Some of these results are doubtful; see the notes after them.", "against_photoemission": "This very pair wasn't compared. In the check's ZrO₂ on GaN, the insulator's conduction edge over the channel's valence edge is 0.32 eV below one group's measured value, and the barrier for holes is 0.75 eV above one group's measured value. Nitrogen moves the valence edge, and this design may miss by another amount.", "quench_ps": 13.8, "barriers_ev": {"electrons": 1.62, "holes": 0.412}, "r2scan_gap_at_one_k_point_ev": 2.109, "largest_force_left_ev_angstrom": 0.132, "structure_from_learned_potential": {"lattice_angstrom": [[9.567, 5.524, 0.0], [-9.567, 5.524, 0.0], [0.0, 0.0, 45.702]], "sites_fractional": [["Ga", 0.999, 0.506, 0.6151], ["Ga", 0.1677, 0.8321, 0.6142], ["Ga", 0.0017, 0.0009, 0.613], ["Ga", 0.1697, 0.3375, 0.6142], ["Ga", 0.3352, 0.6682, 0.6157], ["Ga", 0.3354, 0.1718, 0.6134], ["Ga", 0.5017, 0.5045, 0.6136], ["Ga", 0.6662, 0.8395, 0.6149], ["Ga", 0.5063, 0.0057, 0.6139], ["Ga", 0.6707, 0.3416, 0.6152], ["Ga", 0.8357, 0.6729, 0.6117], ["Ga", 0.8395, 0.1743, 0.6132], ["N", 0.1699, 0.6679, 0.6003], ["N", 0.3352, 0.0031, 0.6008], ["N", 0.168, 0.1695, 0.6], ["N", 0.3343, 0.5036, 0.5999], ["N", 0.4998, 0.8353, 0.6005], ["N", 0.5026, 0.337, 0.6002], ["N", 0.6674, 0.6735, 0.6004], ["N", 0.8335, 0.0035, 0.6], ["N", 0.6717, 0.1748, 0.6003], ["N", 0.834, 0.5048, 0.5988], ["N", 0.0051, 0.8355, 0.5991], ["N", 0.0048, 0.3413, 0.6004], ["Ga", 0.1672, 0.6665, 0.5576], ["Ga", 0.3334, 0.0001, 0.5575], ["Ga", 0.1669, 0.1672, 0.5571], ["Ga", 0.3331, 0.5008, 0.5573], ["Ga", 0.4996, 0.8329, 0.5575], ["Ga", 0.501, 0.3339, 0.5573], ["Ga", 0.6665, 0.6677, 0.5572], ["Ga", 0.8328, 0.0001, 0.5572], ["Ga", 0.6675, 0.1683, 0.5574], ["Ga", 0.8335, 0.5, 0.5569], ["Ga", 0.0012, 0.8334, 0.5567], ["Ga", 0.001, 0.335, 0.5574], ["N", 0.0, 0.5, 0.5431], ["N", 0.1667, 0.8333, 0.5431], ["N", 0.0, 0.0, 0.5431], ["N", 0.1667, 0.3333, 0.5431], ["N", 0.3333, 0.6667, 0.5431], ["N", 0.3333, 0.1667, 0.5431], ["N", 0.5, 0.5, 0.5431], ["N", 0.6667, 0.8333, 0.5431], ["N", 0.5, 0.0, 0.5431], ["N", 0.6667, 0.3333, 0.5431], ["N", 0.8333, 0.6667, 0.5431], ["N", 0.8333, 0.1667, 0.5431], ["Ga", 0.0, 0.5, 0.5003], ["Ga", 0.1667, 0.8333, 0.5003], ["Ga", 0.0, 0.0, 0.5003], ["Ga", 0.1667, 0.3333, 0.5003], ["Ga", 0.3333, 0.6667, 0.5003], ["Ga", 0.3333, 0.1667, 0.5003], ["Ga", 0.5, 0.5, 0.5003], ["Ga", 0.6667, 0.8333, 0.5003], ["Ga", 0.5, 0.0, 0.5003], ["Ga", 0.6667, 0.3333, 0.5003], ["Ga", 0.8333, 0.6667, 0.5003], ["Ga", 0.8333, 0.1667, 0.5003], ["N", 0.1667, 0.6667, 0.4863], ["N", 0.3333, 1.0, 0.4863], ["N", 0.1667, 0.1667, 0.4863], ["N", 0.3333, 0.5, 0.4863], ["N", 0.5, 0.8333, 0.4863], ["N", 0.5, 0.3333, 0.4863], ["N", 0.6667, 0.6667, 0.4863], ["N", 0.8333, 1.0, 0.4863], ["N", 0.6667, 0.1667, 0.4863], ["N", 0.8333, 0.5, 0.4863], ["N", 0.0, 0.8333, 0.4863], ["N", 1.0, 0.3333, 0.4863], ["Ga", 0.1667, 0.6667, 0.4434], ["Ga", 0.3333, 1.0, 0.4434], ["Ga", 0.1667, 0.1667, 0.4434], ["Ga", 0.3333, 0.5, 0.4434], ["Ga", 0.5, 0.8333, 0.4434], ["Ga", 0.5, 0.3333, 0.4434], ["Ga", 0.6667, 0.6667, 0.4434], ["Ga", 0.8333, 1.0, 0.4434], ["Ga", 0.6667, 0.1667, 0.4434], ["Ga", 0.8333, 0.5, 0.4434], ["Ga", 0.0, 0.8333, 0.4434], ["Ga", 1.0, 0.3333, 0.4434], ["N", 0.0, 0.5, 0.4294], ["N", 0.1667, 0.8333, 0.4294], ["N", 0.0, 0.0, 0.4294], ["N", 0.1667, 0.3333, 0.4294], ["N", 0.3333, 0.6667, 0.4294], ["N", 0.3333, 0.1667, 0.4294], ["N", 0.5, 0.5, 0.4294], ["N", 0.6667, 0.8333, 0.4294], ["N", 0.5, 0.0, 0.4294], ["N", 0.6667, 0.3333, 0.4294], ["N", 0.8333, 0.6667, 0.4294], ["N", 0.8333, 0.1667, 0.4294], ["Ga", 0.0, 0.5, 0.3866], ["Ga", 0.1667, 0.8333, 0.3866], ["Ga", 0.0, 0.0, 0.3866], ["Ga", 0.1667, 0.3333, 0.3866], ["Ga", 0.3333, 0.6667, 0.3866], ["Ga", 0.3333, 0.1667, 0.3866], ["Ga", 0.5, 0.5, 0.3866], ["Ga", 0.6667, 0.8333, 0.3866], ["Ga", 0.5, 0.0, 0.3866], ["Ga", 0.6667, 0.3333, 0.3866], ["Ga", 0.8333, 0.6667, 0.3866], ["Ga", 0.8333, 0.1667, 0.3866], ["N", 0.1667, 0.6667, 0.3726], ["N", 0.3333, 1.0, 0.3726], ["N", 0.1667, 0.1667, 0.3726], ["N", 0.3333, 0.5, 0.3726], ["N", 0.5, 0.8333, 0.3726], ["N", 0.5, 0.3333, 0.3726], ["N", 0.6667, 0.6667, 0.3726], ["N", 0.8333, 1.0, 0.3726], ["N", 0.6667, 0.1667, 0.3726], ["N", 0.8333, 0.5, 0.3726], ["N", 0.0, 0.8333, 0.3726], ["N", 1.0, 0.3333, 0.3726], ["H", 0.3333, 1.0, 0.3503], ["H", 0.1667, 0.1667, 0.3503], ["H", 0.3333, 0.5, 0.3503], ["H", 0.5, 0.8333, 0.3503], ["H", 0.6667, 0.6667, 0.3503], ["H", 0.6667, 0.1667, 0.3503], ["H", 0.8333, 0.5, 0.3503], ["H", 0.0, 0.8333, 0.3503], ["H", 1.0, 0.3333, 0.3503], ["Ga", 0.0051, 0.4998, 0.0008], ["Ga", 0.1737, 0.8413, 0.0007], ["Ga", 0.9987, 0.9948, 0.9989], ["Ga", 0.1655, 0.3304, 0.0014], ["Ga", 0.3331, 0.6713, 0.9988], ["Ga", 0.3355, 0.164, 0.0011], ["Ga", 0.4962, 0.4951, 0.0018], ["Ga", 0.6682, 0.8283, 0.9999], ["Ga", 0.5024, 0.9995, 0.999], ["Ga", 0.6706, 0.3307, 0.9994], ["Ga", 0.8394, 0.6657, 0.0005], ["Ga", 0.8343, 0.1626, 0.9991], ["N", 0.1675, 0.6707, 0.0141], ["N", 0.3396, 0.003, 0.0152], ["N", 0.1665, 0.1624, 0.0135], ["N", 0.3321, 0.502, 0.0135], ["N", 0.5027, 0.8325, 0.013], ["N", 0.5022, 0.3315, 0.014], ["N", 0.6666, 0.6596, 0.0136], ["N", 0.8338, 0.9958, 0.0141], ["N", 0.6691, 0.1642, 0.0136], ["N", 0.837, 0.4979, 0.0137], ["N", 0.0023, 0.8327, 0.0145], ["N", 0.0005, 0.3309, 0.0144], ["Ga", 0.1668, 0.6675, 0.0568], ["Ga", 0.3344, 0.0003, 0.0573], ["Ga", 0.1661, 0.1652, 0.0567], ["Ga", 0.333, 0.501, 0.0568], ["Ga", 0.5005, 0.8335, 0.0562], ["Ga", 0.5007, 0.3329, 0.0569], ["Ga", 0.6671, 0.6662, 0.0568], ["Ga", 0.8337, 0.9997, 0.0565], ["Ga", 0.667, 0.166, 0.0563], ["Ga", 0.8338, 0.4996, 0.0566], ["Ga", 0.0005, 0.8337, 0.0569], ["Ga", 0.9994, 0.3326, 0.057], ["N", 0.0, 0.5, 0.0708], ["N", 0.1667, 0.8333, 0.0708], ["N", 0.0, 0.0, 0.0708], ["N", 0.1667, 0.3333, 0.0708], ["N", 0.3333, 0.6667, 0.0708], ["N", 0.3333, 0.1667, 0.0708], ["N", 0.5, 0.5, 0.0708], ["N", 0.6667, 0.8333, 0.0708], ["N", 0.5, 0.0, 0.0708], ["N", 0.6667, 0.3333, 0.0708], ["N", 0.8333, 0.6667, 0.0708], ["N", 0.8333, 0.1667, 0.0708], ["Ga", 0.0, 0.5, 0.1137], ["Ga", 0.1667, 0.8333, 0.1137], ["Ga", 0.0, 0.0, 0.1137], ["Ga", 0.1667, 0.3333, 0.1137], ["Ga", 0.3333, 0.6667, 0.1137], ["Ga", 0.3333, 0.1667, 0.1137], ["Ga", 0.5, 0.5, 0.1137], ["Ga", 0.6667, 0.8333, 0.1137], ["Ga", 0.5, 0.0, 0.1137], ["Ga", 0.6667, 0.3333, 0.1137], ["Ga", 0.8333, 0.6667, 0.1137], ["Ga", 0.8333, 0.1667, 0.1137], ["N", 0.1667, 0.6667, 0.1277], ["N", 0.3333, 1.0, 0.1277], ["N", 0.1667, 0.1667, 0.1277], ["N", 0.3333, 0.5, 0.1277], ["N", 0.5, 0.8333, 0.1277], ["N", 0.5, 0.3333, 0.1277], ["N", 0.6667, 0.6667, 0.1277], ["N", 0.8333, 1.0, 0.1277], ["N", 0.6667, 0.1667, 0.1277], ["N", 0.8333, 0.5, 0.1277], ["N", 0.0, 0.8333, 0.1277], ["N", 1.0, 0.3333, 0.1277], ["Ga", 0.1667, 0.6667, 0.1705], ["Ga", 0.3333, 1.0, 0.1705], ["Ga", 0.1667, 0.1667, 0.1705], ["Ga", 0.3333, 0.5, 0.1705], ["Ga", 0.5, 0.8333, 0.1705], ["Ga", 0.5, 0.3333, 0.1705], ["Ga", 0.6667, 0.6667, 0.1705], ["Ga", 0.8333, 1.0, 0.1705], ["Ga", 0.6667, 0.1667, 0.1705], ["Ga", 0.8333, 0.5, 0.1705], ["Ga", 0.0, 0.8333, 0.1705], ["Ga", 1.0, 0.3333, 0.1705], ["N", 0.0, 0.5, 0.1845], ["N", 0.1667, 0.8333, 0.1845], ["N", 0.0, 0.0, 0.1845], ["N", 0.1667, 0.3333, 0.1845], ["N", 0.3333, 0.6667, 0.1845], ["N", 0.3333, 0.1667, 0.1845], ["N", 0.5, 0.5, 0.1845], ["N", 0.6667, 0.8333, 0.1845], ["N", 0.5, 0.0, 0.1845], ["N", 0.6667, 0.3333, 0.1845], ["N", 0.8333, 0.6667, 0.1845], ["N", 0.8333, 0.1667, 0.1845], ["Ga", 0.0, 0.5, 0.2273], ["Ga", 0.1667, 0.8333, 0.2273], ["Ga", 0.0, 0.0, 0.2273], ["Ga", 0.1667, 0.3333, 0.2273], ["Ga", 0.3333, 0.6667, 0.2273], ["Ga", 0.3333, 0.1667, 0.2273], ["Ga", 0.5, 0.5, 0.2273], ["Ga", 0.6667, 0.8333, 0.2273], ["Ga", 0.5, 0.0, 0.2273], ["Ga", 0.6667, 0.3333, 0.2273], ["Ga", 0.8333, 0.6667, 0.2273], ["Ga", 0.8333, 0.1667, 0.2273], ["N", 0.1667, 0.6667, 0.2413], ["N", 0.3333, 1.0, 0.2413], ["N", 0.1667, 0.1667, 0.2413], ["N", 0.3333, 0.5, 0.2413], ["N", 0.5, 0.8333, 0.2413], ["N", 0.5, 0.3333, 0.2413], ["N", 0.6667, 0.6667, 0.2413], ["N", 0.8333, 1.0, 0.2413], ["N", 0.6667, 0.1667, 0.2413], ["N", 0.8333, 0.5, 0.2413], ["N", 0.0, 0.8333, 0.2413], ["N", 1.0, 0.3333, 0.2413], ["H", 0.3333, 1.0, 0.2636], ["H", 0.1667, 0.1667, 0.2636], ["H", 0.3333, 0.5, 0.2636], ["H", 0.5, 0.8333, 0.2636], ["H", 0.6667, 0.6667, 0.2636], ["H", 0.6667, 0.1667, 0.2636], ["H", 0.8333, 0.5, 0.2636], ["H", 0.0, 0.8333, 0.2636], ["H", 1.0, 0.3333, 0.2636], ["O", 0.1938, 0.5168, 0.9159], ["Zr", 0.4843, 0.7249, 0.6937], ["Zr", 0.2235, 0.4679, 0.8184], ["Zr", 0.5648, 0.4914, 0.8211], ["Zr", 0.3613, 0.3505, 0.6799], ["O", 0.8846, 0.0411, 0.698], ["O", 0.3475, 0.3822, 0.8104], ["O", 0.7232, 0.6876, 0.8383], ["O", 0.8465, 0.3532, 0.9152], ["O", 0.368, 0.5113, 0.707], ["O", 0.1917, 0.8304, 0.6552], ["Zr", 0.5873, 0.2582, 0.7284], ["O", 0.5847, 0.3226, 0.824], ["O", 0.821, 0.9455, 0.8561], ["Zr", 0.1961, 0.3934, 0.7396], ["Si", 0.1393, 0.1384, 0.8976], ["Zr", 0.247, 0.9992, 0.8579], ["O", 0.4698, 0.2059, 0.7676], ["O", 0.7143, 0.213, 0.7067], ["Zr", 0.9957, 0.0438, 0.7379], ["O", 0.5248, 0.3804, 0.7096], ["O", 0.681, 0.8056, 0.96], ["O", 0.6109, 0.9168, 0.7128], ["N", 0.8573, 0.1553, 0.9586], ["N", 0.828, 0.9797, 0.7648], ["Zr", 0.284, 0.8973, 0.7435], ["O", 0.1117, 0.4602, 0.7032], ["O", 0.1866, 0.3218, 0.9604], ["O", 0.1106, 0.7048, 0.9243], ["O", 0.9069, 0.6588, 0.7556], ["O", 0.1566, 0.1337, 0.8622], ["Zr", 0.5431, 0.5499, 0.7391], ["O", 0.7391, 0.3888, 0.7561], ["Zr", 0.2867, 0.1913, 0.7814], ["N", 0.1685, 0.0085, 0.9082], ["N", 0.9835, 0.5326, 0.6556], ["O", 0.0057, 0.337, 0.8219], ["O", 0.3467, 0.1958, 0.9583], ["O", 0.6592, 0.849, 0.6573], ["O", 0.3203, 0.6778, 0.8242], ["Zr", 0.9868, 0.3125, 0.932], ["O", 0.8164, 0.7893, 0.9103], ["Zr", 0.3527, 0.0068, 0.6723], ["Si", 0.1734, 0.6173, 0.94], ["Zr", 0.0432, 0.7383, 0.8058], ["N", 0.6457, 0.557, 0.7788], ["O", 0.1766, 0.392, 0.8618], ["O", 0.6788, 0.3347, 0.9602], ["O", 0.9363, 0.8416, 0.7156], ["Zr", 0.6699, 0.763, 0.8736], ["O", 0.9807, 0.9659, 0.9584], ["O", 0.112, 0.1976, 0.7702], ["O", 0.1687, 0.2303, 0.7074], ["Zr", 0.3375, 0.4963, 0.8888], ["O", 0.4777, 0.4962, 0.6532], ["O", 0.468, 0.4691, 0.9588], ["O", 0.6486, 0.6868, 0.7036], ["Zr", 0.9288, 0.2223, 0.7825], ["O", 0.2958, 0.3059, 0.9114], ["O", 0.9753, 0.9606, 0.6514], ["O", 0.3116, 0.6964, 0.9597], ["O", 0.7232, 0.1579, 0.7875], ["Zr", 0.0273, 0.8299, 0.9336], ["Zr", 0.6894, 0.061, 0.6812], ["Si", 0.8332, 0.5283, 0.6659], ["Zr", 0.6104, 0.9012, 0.7611], ["O", 0.1898, 0.7785, 0.7773], ["O", 0.3167, 0.0914, 0.8171], ["O", 0.8608, 0.1862, 0.654], ["O", 0.8272, 0.6681, 0.6532], ["O", 0.5745, 0.1868, 0.9112], ["O", 0.6749, 0.4666, 0.9144], ["O", 0.9401, 0.097, 0.8148], ["Zr", 0.6707, 0.6228, 0.9362], ["O", 0.3417, 0.1738, 0.6554], ["O", 0.9727, 0.8624, 0.7998], ["O", 0.1906, 0.9045, 0.9622], ["O", 0.6736, 0.9507, 0.9056], ["O", 0.8705, 0.5462, 0.8046], ["O", 0.3306, 0.6634, 0.6573], ["Zr", 0.3692, 0.0414, 0.9314], ["O", 0.5311, 0.6342, 0.9083], ["O", 0.9764, 0.2427, 0.7357], ["N", 0.9995, 0.159, 0.905], ["N", 0.5961, 0.8331, 0.8044], ["Si", 0.4732, 0.8202, 0.8279], ["O", 0.768, 0.1684, 0.8609], ["Zr", 0.1626, 0.6447, 0.6814], ["O", 0.1742, 0.3231, 0.655], ["Si", 0.7829, 0.5278, 0.7748], ["O", 0.1427, 0.4497, 0.7767], ["O", 0.8532, 0.6722, 0.9597], ["O", 0.6953, 0.3875, 0.655], ["Si", 0.3259, 0.3259, 0.9478], ["O", 0.0477, 0.4932, 0.961], ["Zr", 0.5461, 0.1457, 0.8024], ["Zr", 0.8261, 0.8423, 0.6781], ["O", 0.4736, 0.0048, 0.9598], ["O", 0.4693, 0.9703, 0.7656], ["O", 0.5204, 0.8199, 0.8627], ["Zr", 0.5922, 0.0329, 0.8798], ["O", 0.4913, 0.6984, 0.7462], ["O", 0.1849, 0.0197, 0.752], ["O", 0.1228, 0.8127, 0.8462], ["O", 0.1039, 0.7437, 0.7153], ["Si", 0.6974, 0.3375, 0.9252], ["Zr", 0.8217, 0.9812, 0.9355], ["Zr", 0.9527, 0.1808, 0.8547], ["O", 0.3395, 0.7931, 0.707], ["Si", 0.9442, 0.6996, 0.7219], ["O", 0.3629, 0.378, 0.7542], ["Zr", 0.0183, 0.26, 0.6856], ["Zr", 0.8107, 0.8855, 0.8111], ["N", 0.5222, 0.0209, 0.655], ["O", 0.4032, 0.0734, 0.7132], ["O", 0.479, 0.9763, 0.8322], ["O", 0.8422, 0.5653, 0.7014], ["O", 0.3801, 0.9801, 0.8878], ["O", 0.4691, 0.5502, 0.8554]]}, "structure_after_r2scan": {"lattice_angstrom": [[9.567, 5.524, 0.0], [-9.567, 5.524, 0.0], [0.0, 0.0, 45.702]], "sites_fractional": [["Ga", 0.9964, 0.5047, 0.6149], ["Ga", 0.1655, 0.8307, 0.614], ["Ga", 0.9987, 0.9989, 0.613], ["Ga", 0.1672, 0.3352, 0.6145], ["Ga", 0.3325, 0.6661, 0.6157], ["Ga", 0.3331, 0.169, 0.6141], ["Ga", 0.4985, 0.5012, 0.6138], ["Ga", 0.6635, 0.8375, 0.6149], ["Ga", 0.504, 0.004, 0.6139], ["Ga", 0.6683, 0.3394, 0.6148], ["Ga", 0.8334, 0.671, 0.6118], ["Ga", 0.8373, 0.1728, 0.6134], ["N", 0.168, 0.6665, 0.6002], ["N", 0.3333, 0.0015, 0.6006], ["N", 0.166, 0.1675, 0.6003], ["N", 0.3318, 0.5016, 0.6], ["N", 0.4973, 0.8332, 0.6005], ["N", 0.4999, 0.3343, 0.6002], ["N", 0.6647, 0.6712, 0.6005], ["N", 0.8308, 0.0021, 0.6], ["N", 0.6701, 0.1732, 0.6003], ["N", 0.8317, 0.5036, 0.5986], ["N", 0.0026, 0.8337, 0.5991], ["N", 0.0028, 0.3395, 0.6005], ["Ga", 0.167, 0.6663, 0.5576], ["Ga", 0.3332, 0.0001, 0.5576], ["Ga", 0.1668, 0.1671, 0.5574], ["Ga", 0.3327, 0.5005, 0.5575], ["Ga", 0.4993, 0.8327, 0.5576], ["Ga", 0.5004, 0.3334, 0.5575], ["Ga", 0.6661, 0.6674, 0.5574], ["Ga", 0.8325, 0.0, 0.5573], ["Ga", 0.6673, 0.1681, 0.5575], ["Ga", 0.8333, 0.5, 0.5568], ["Ga", 0.0009, 0.8332, 0.5568], ["Ga", 0.0008, 0.3347, 0.5576], ["N", 0.0, 0.5, 0.5431], ["N", 0.1667, 0.8333, 0.5431], ["N", 0.0, 0.0, 0.5431], ["N", 0.1667, 0.3333, 0.5431], ["N", 0.3333, 0.6667, 0.5431], ["N", 0.3333, 0.1667, 0.5431], ["N", 0.5, 0.5, 0.5431], ["N", 0.6667, 0.8333, 0.5431], ["N", 0.5, 0.0, 0.5431], ["N", 0.6667, 0.3333, 0.5431], ["N", 0.8333, 0.6667, 0.5431], ["N", 0.8333, 0.1667, 0.5431], ["Ga", 0.0, 0.5, 0.5003], ["Ga", 0.1667, 0.8333, 0.5003], ["Ga", 0.0, 0.0, 0.5003], ["Ga", 0.1667, 0.3333, 0.5003], ["Ga", 0.3333, 0.6667, 0.5003], ["Ga", 0.3333, 0.1667, 0.5003], ["Ga", 0.5, 0.5, 0.5003], ["Ga", 0.6667, 0.8333, 0.5003], ["Ga", 0.5, 0.0, 0.5003], ["Ga", 0.6667, 0.3333, 0.5003], ["Ga", 0.8333, 0.6667, 0.5003], ["Ga", 0.8333, 0.1667, 0.5003], ["N", 0.1667, 0.6667, 0.4863], ["N", 0.3333, 1.0, 0.4863], ["N", 0.1667, 0.1667, 0.4863], ["N", 0.3333, 0.5, 0.4863], ["N", 0.5, 0.8333, 0.4863], ["N", 0.5, 0.3333, 0.4863], ["N", 0.6667, 0.6667, 0.4863], ["N", 0.8333, 1.0, 0.4863], ["N", 0.6667, 0.1667, 0.4863], ["N", 0.8333, 0.5, 0.4863], ["N", 0.0, 0.8333, 0.4863], ["N", 1.0, 0.3333, 0.4863], ["Ga", 0.1667, 0.6667, 0.4434], ["Ga", 0.3333, 1.0, 0.4434], ["Ga", 0.1667, 0.1667, 0.4434], ["Ga", 0.3333, 0.5, 0.4434], ["Ga", 0.5, 0.8333, 0.4434], ["Ga", 0.5, 0.3333, 0.4434], ["Ga", 0.6667, 0.6667, 0.4434], ["Ga", 0.8333, 1.0, 0.4434], ["Ga", 0.6667, 0.1667, 0.4434], ["Ga", 0.8333, 0.5, 0.4434], ["Ga", 0.0, 0.8333, 0.4434], ["Ga", 1.0, 0.3333, 0.4434], ["N", 0.0, 0.5, 0.4294], ["N", 0.1667, 0.8333, 0.4294], ["N", 0.0, 0.0, 0.4294], ["N", 0.1667, 0.3333, 0.4294], ["N", 0.3333, 0.6667, 0.4294], ["N", 0.3333, 0.1667, 0.4294], ["N", 0.5, 0.5, 0.4294], ["N", 0.6667, 0.8333, 0.4294], ["N", 0.5, 0.0, 0.4294], ["N", 0.6667, 0.3333, 0.4294], ["N", 0.8333, 0.6667, 0.4294], ["N", 0.8333, 0.1667, 0.4294], ["Ga", 0.0, 0.5, 0.3866], ["Ga", 0.1667, 0.8333, 0.3866], ["Ga", 0.0, 0.0, 0.3866], ["Ga", 0.1667, 0.3333, 0.3866], ["Ga", 0.3333, 0.6667, 0.3866], ["Ga", 0.3333, 0.1667, 0.3866], ["Ga", 0.5, 0.5, 0.3866], ["Ga", 0.6667, 0.8333, 0.3866], ["Ga", 0.5, 0.0, 0.3866], ["Ga", 0.6667, 0.3333, 0.3866], ["Ga", 0.8333, 0.6667, 0.3866], ["Ga", 0.8333, 0.1667, 0.3866], ["N", 0.1667, 0.6667, 0.3726], ["N", 0.3333, 1.0, 0.3726], ["N", 0.1667, 0.1667, 0.3726], ["N", 0.3333, 0.5, 0.3726], ["N", 0.5, 0.8333, 0.3726], ["N", 0.5, 0.3333, 0.3726], ["N", 0.6667, 0.6667, 0.3726], ["N", 0.8333, 1.0, 0.3726], ["N", 0.6667, 0.1667, 0.3726], ["N", 0.8333, 0.5, 0.3726], ["N", 0.0, 0.8333, 0.3726], ["N", 1.0, 0.3333, 0.3726], ["H", 0.3333, 1.0, 0.3503], ["H", 0.1667, 0.1667, 0.3503], ["H", 0.3333, 0.5, 0.3503], ["H", 0.5, 0.8333, 0.3503], ["H", 0.6667, 0.6667, 0.3503], ["H", 0.6667, 0.1667, 0.3503], ["H", 0.8333, 0.5, 0.3503], ["H", 0.0, 0.8333, 0.3503], ["H", 1.0, 0.3333, 0.3503], ["Ga", 0.0039, 0.499, 0.0008], ["Ga", 0.1719, 0.8407, 0.0005], ["Ga", 0.9974, 0.994, 0.9989], ["Ga", 0.1646, 0.3301, 0.0012], ["Ga", 0.3315, 0.6709, 0.9986], ["Ga", 0.3341, 0.1636, 0.0008], ["Ga", 0.4948, 0.4943, 0.0015], ["Ga", 0.6661, 0.8266, 0.9996], ["Ga", 0.501, 0.9992, 0.9988], ["Ga", 0.6692, 0.3296, 0.9995], ["Ga", 0.8375, 0.6642, 0.0001], ["Ga", 0.8331, 0.1622, 0.9989], ["N", 0.1664, 0.6702, 0.0141], ["N", 0.3382, 0.0029, 0.0151], ["N", 0.1656, 0.1622, 0.0135], ["N", 0.3314, 0.5018, 0.0134], ["N", 0.5012, 0.8319, 0.0129], ["N", 0.5009, 0.331, 0.0138], ["N", 0.6653, 0.6586, 0.0135], ["N", 0.8321, 0.9944, 0.0139], ["N", 0.668, 0.1635, 0.0137], ["N", 0.8359, 0.497, 0.0136], ["N", 0.0005, 0.8314, 0.0145], ["N", 0.9999, 0.3306, 0.0143], ["Ga", 0.1667, 0.6675, 0.0567], ["Ga", 0.3343, 0.0004, 0.0572], ["Ga", 0.166, 0.1652, 0.0566], ["Ga", 0.3329, 0.501, 0.0567], ["Ga", 0.5003, 0.8336, 0.0561], ["Ga", 0.5005, 0.3328, 0.0568], ["Ga", 0.6669, 0.666, 0.0566], ["Ga", 0.8333, 0.9995, 0.0564], ["Ga", 0.6668, 0.1658, 0.0563], ["Ga", 0.8337, 0.4997, 0.0565], ["Ga", 0.0002, 0.8334, 0.0568], ["Ga", 0.9993, 0.3325, 0.0569], ["N", 0.0, 0.5, 0.0708], ["N", 0.1667, 0.8333, 0.0708], ["N", 0.0, 0.0, 0.0708], ["N", 0.1667, 0.3333, 0.0708], ["N", 0.3333, 0.6667, 0.0708], ["N", 0.3333, 0.1667, 0.0708], ["N", 0.5, 0.5, 0.0708], ["N", 0.6667, 0.8333, 0.0708], ["N", 0.5, 0.0, 0.0708], ["N", 0.6667, 0.3333, 0.0708], ["N", 0.8333, 0.6667, 0.0708], ["N", 0.8333, 0.1667, 0.0708], ["Ga", 0.0, 0.5, 0.1137], ["Ga", 0.1667, 0.8333, 0.1137], ["Ga", 0.0, 0.0, 0.1137], ["Ga", 0.1667, 0.3333, 0.1137], ["Ga", 0.3333, 0.6667, 0.1137], ["Ga", 0.3333, 0.1667, 0.1137], ["Ga", 0.5, 0.5, 0.1137], ["Ga", 0.6667, 0.8333, 0.1137], ["Ga", 0.5, 0.0, 0.1137], ["Ga", 0.6667, 0.3333, 0.1137], ["Ga", 0.8333, 0.6667, 0.1137], ["Ga", 0.8333, 0.1667, 0.1137], ["N", 0.1667, 0.6667, 0.1277], ["N", 0.3333, 1.0, 0.1277], ["N", 0.1667, 0.1667, 0.1277], ["N", 0.3333, 0.5, 0.1277], ["N", 0.5, 0.8333, 0.1277], ["N", 0.5, 0.3333, 0.1277], ["N", 0.6667, 0.6667, 0.1277], ["N", 0.8333, 1.0, 0.1277], ["N", 0.6667, 0.1667, 0.1277], ["N", 0.8333, 0.5, 0.1277], ["N", 0.0, 0.8333, 0.1277], ["N", 1.0, 0.3333, 0.1277], ["Ga", 0.1667, 0.6667, 0.1705], ["Ga", 0.3333, 1.0, 0.1705], ["Ga", 0.1667, 0.1667, 0.1705], ["Ga", 0.3333, 0.5, 0.1705], ["Ga", 0.5, 0.8333, 0.1705], ["Ga", 0.5, 0.3333, 0.1705], ["Ga", 0.6667, 0.6667, 0.1705], ["Ga", 0.8333, 1.0, 0.1705], ["Ga", 0.6667, 0.1667, 0.1705], ["Ga", 0.8333, 0.5, 0.1705], ["Ga", 0.0, 0.8333, 0.1705], ["Ga", 1.0, 0.3333, 0.1705], ["N", 0.0, 0.5, 0.1845], ["N", 0.1667, 0.8333, 0.1845], ["N", 0.0, 0.0, 0.1845], ["N", 0.1667, 0.3333, 0.1845], ["N", 0.3333, 0.6667, 0.1845], ["N", 0.3333, 0.1667, 0.1845], ["N", 0.5, 0.5, 0.1845], ["N", 0.6667, 0.8333, 0.1845], ["N", 0.5, 0.0, 0.1845], ["N", 0.6667, 0.3333, 0.1845], ["N", 0.8333, 0.6667, 0.1845], ["N", 0.8333, 0.1667, 0.1845], ["Ga", 0.0, 0.5, 0.2273], ["Ga", 0.1667, 0.8333, 0.2273], ["Ga", 0.0, 0.0, 0.2273], ["Ga", 0.1667, 0.3333, 0.2273], ["Ga", 0.3333, 0.6667, 0.2273], ["Ga", 0.3333, 0.1667, 0.2273], ["Ga", 0.5, 0.5, 0.2273], ["Ga", 0.6667, 0.8333, 0.2273], ["Ga", 0.5, 0.0, 0.2273], ["Ga", 0.6667, 0.3333, 0.2273], ["Ga", 0.8333, 0.6667, 0.2273], ["Ga", 0.8333, 0.1667, 0.2273], ["N", 0.1667, 0.6667, 0.2413], ["N", 0.3333, 1.0, 0.2413], ["N", 0.1667, 0.1667, 0.2413], ["N", 0.3333, 0.5, 0.2413], ["N", 0.5, 0.8333, 0.2413], ["N", 0.5, 0.3333, 0.2413], ["N", 0.6667, 0.6667, 0.2413], ["N", 0.8333, 1.0, 0.2413], ["N", 0.6667, 0.1667, 0.2413], ["N", 0.8333, 0.5, 0.2413], ["N", 0.0, 0.8333, 0.2413], ["N", 1.0, 0.3333, 0.2413], ["H", 0.3333, 1.0, 0.2636], ["H", 0.1667, 0.1667, 0.2636], ["H", 0.3333, 0.5, 0.2636], ["H", 0.5, 0.8333, 0.2636], ["H", 0.6667, 0.6667, 0.2636], ["H", 0.6667, 0.1667, 0.2636], ["H", 0.8333, 0.5, 0.2636], ["H", 0.0, 0.8333, 0.2636], ["H", 1.0, 0.3333, 0.2636], ["O", 0.1885, 0.517, 0.9158], ["Zr", 0.478, 0.7203, 0.6937], ["Zr", 0.2255, 0.4689, 0.819], ["Zr", 0.549, 0.4825, 0.8209], ["Zr", 0.3524, 0.3409, 0.6803], ["O", 0.878, 0.0369, 0.6982], ["O", 0.3343, 0.3646, 0.8094], ["O", 0.6976, 0.6776, 0.84], ["O", 0.8424, 0.3503, 0.9151], ["O", 0.3617, 0.5058, 0.707], ["O", 0.1852, 0.827, 0.6548], ["Zr", 0.5756, 0.2506, 0.7286], ["O", 0.5725, 0.3157, 0.8244], ["O", 0.8234, 0.9447, 0.8562], ["Zr", 0.19, 0.3925, 0.7405], ["Si", 0.1331, 0.1351, 0.8979], ["Zr", 0.2409, 0.9963, 0.8583], ["O", 0.4571, 0.196, 0.7676], ["O", 0.7025, 0.205, 0.7071], ["Zr", 0.9923, 0.0393, 0.7373], ["O", 0.5189, 0.3764, 0.7094], ["O", 0.6742, 0.8012, 0.9597], ["O", 0.6046, 0.9121, 0.7127], ["N", 0.8556, 0.1558, 0.9584], ["N", 0.8195, 0.9772, 0.7647], ["Zr", 0.2701, 0.892, 0.7435], ["O", 0.1074, 0.4574, 0.7032], ["O", 0.1853, 0.3222, 0.9603], ["O", 0.108, 0.7054, 0.9244], ["O", 0.8886, 0.6502, 0.7553], ["O", 0.1507, 0.132, 0.8624], ["Zr", 0.5349, 0.544, 0.7386], ["O", 0.7259, 0.3805, 0.7567], ["Zr", 0.2773, 0.1882, 0.7812], ["N", 0.1638, 0.0059, 0.9084], ["N", 0.9787, 0.5304, 0.6554], ["O", 0.0074, 0.3311, 0.8184], ["O", 0.3428, 0.1938, 0.9581], ["O", 0.6527, 0.8444, 0.6572], ["O", 0.306, 0.6818, 0.8255], ["Zr", 0.9838, 0.3112, 0.9315], ["O", 0.8147, 0.79, 0.9108], ["Zr", 0.3478, 0.9962, 0.6732], ["Si", 0.1695, 0.6166, 0.94], ["Zr", 0.0338, 0.7289, 0.8074], ["N", 0.6316, 0.5479, 0.7796], ["O", 0.1528, 0.3799, 0.8632], ["O", 0.6745, 0.3288, 0.9603], ["O", 0.9296, 0.8346, 0.7151], ["Zr", 0.6742, 0.7738, 0.8748], ["O", 0.9761, 0.9628, 0.9588], ["O", 0.1036, 0.1957, 0.7696], ["O", 0.159, 0.222, 0.7074], ["Zr", 0.324, 0.4925, 0.8873], ["O", 0.4681, 0.4836, 0.653], ["O", 0.4656, 0.4673, 0.9584], ["O", 0.6407, 0.681, 0.7028], ["Zr", 0.9073, 0.201, 0.781], ["O", 0.2907, 0.3039, 0.9111], ["O", 0.9656, 0.9569, 0.6512], ["O", 0.3086, 0.6949, 0.9596], ["O", 0.7051, 0.1443, 0.7868], ["Zr", 0.0219, 0.8279, 0.9337], ["Zr", 0.6846, 0.0573, 0.6812], ["Si", 0.8275, 0.524, 0.6657], ["Zr", 0.5984, 0.8965, 0.7611], ["O", 0.1746, 0.7758, 0.7774], ["O", 0.3062, 0.0819, 0.8168], ["O", 0.8557, 0.1837, 0.6543], ["O", 0.8216, 0.6641, 0.653], ["O", 0.5704, 0.1844, 0.911], ["O", 0.6726, 0.4633, 0.9148], ["O", 0.9303, 0.0878, 0.8144], ["Zr", 0.6645, 0.6181, 0.9355], ["O", 0.3349, 0.1646, 0.6558], ["O", 0.955, 0.8455, 0.8003], ["O", 0.1871, 0.902, 0.9622], ["O", 0.6709, 0.9485, 0.9056], ["O", 0.8593, 0.539, 0.8049], ["O", 0.3245, 0.659, 0.6573], ["Zr", 0.3641, 0.0357, 0.9315], ["O", 0.5283, 0.6184, 0.9051], ["O", 0.9678, 0.2433, 0.7363], ["N", 0.9921, 0.1522, 0.9058], ["N", 0.5852, 0.8284, 0.8044], ["Si", 0.4639, 0.8161, 0.8286], ["O", 0.7654, 0.1646, 0.8606], ["Zr", 0.1552, 0.6397, 0.6814], ["O", 0.1669, 0.318, 0.6551], ["Si", 0.7703, 0.5203, 0.7753], ["O", 0.1788, 0.4789, 0.7766], ["O", 0.8473, 0.6679, 0.9595], ["O", 0.6915, 0.3829, 0.6544], ["Si", 0.3229, 0.3241, 0.9473], ["O", 0.044, 0.4922, 0.9609], ["Zr", 0.532, 0.139, 0.8027], ["Zr", 0.8192, 0.8368, 0.6781], ["O", 0.4745, 0.0053, 0.9597], ["O", 0.4542, 0.9596, 0.7653], ["O", 0.5171, 0.8183, 0.8631], ["Zr", 0.5885, 0.0322, 0.8795], ["O", 0.485, 0.6946, 0.745], ["O", 0.1693, 0.0115, 0.7515], ["O", 0.1117, 0.8109, 0.8476], ["O", 0.0933, 0.7313, 0.7163], ["Si", 0.6933, 0.3331, 0.9254], ["Zr", 0.8181, 0.9808, 0.9359], ["Zr", 0.9525, 0.1819, 0.8535], ["O", 0.3342, 0.8018, 0.7046], ["Si", 0.9337, 0.691, 0.7221], ["O", 0.3557, 0.3697, 0.7532], ["Zr", 0.0129, 0.257, 0.686], ["Zr", 0.8001, 0.8785, 0.8109], ["N", 0.5188, 0.0178, 0.6549], ["O", 0.3896, 0.0709, 0.7138], ["O", 0.4743, 0.9747, 0.8332], ["O", 0.8337, 0.5582, 0.7012], ["O", 0.3743, 0.9752, 0.8883], ["O", 0.4211, 0.5355, 0.8499]]}, "definitions": "The barrier for holes is the channel's valence edge less the insulator's, and that for electrons is the insulator's conduction edge less the channel's. By our own rule, the glass's valence edge passes over one filled level for every 20 anions, which in oxides usually puts it 0.2 to 0.7 eV under the highest, and with nitrogen can put it further. Its conduction edge passes over up to as many empty levels that are spread over fewer than ten atoms.", "notes_on_the_results": {"known_limit": "Against 12 measured cases on GaN and SiC, ten of this method's conduction edges were within about 0.8 eV, as often high as low. MgO's was about 3 eV too low, and that of an oxide of Al and Ti 1.5 eV too high. So a change in the barrier for electrons between insulators was no better than predicting none. "}, "run_times": ["r²SCAN and HSE06 on the channel's crystal (4 atoms): 11 s on 16 vCPUs (Intel Xeon).", "melt, quench and vibrations of the glass with PET-MAD, 6 runs (102 atoms): 1,343 to 1,429 s each on 4 vCPUs (AMD EPYC).", "r²SCAN relaxation of the glass in the DFT code, 6 runs (102 atoms): 193 to 798 s each on 16 vCPUs (AMD EPYC, Intel Xeon).", "levels of the glass in the DFT code, once with HSE06 and twice with dielectric-dependent PBE0, 6 runs (102 atoms): 221 to 523 s each on 16 vCPUs (AMD EPYC, Intel Xeon).", "melt and quench of the insulator on the channel with PET-MAD, 10 runs (287 atoms): 958 to 1,944 s each on 16 vCPUs (AMD EPYC).", "r²SCAN relaxation of the stack in the DFT code, 10 runs (377 atoms): 375 to 683 s each on 16 vCPUs (AMD EPYC)."]}